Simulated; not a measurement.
{"formula": "Li4Ga3Si3O12Br", "space_group": "P-43n", "property": "dielectric response", "method": {"name": "r²SCAN perturbation theory, at 0 K", "program": "dft", "known_error": "In our tests against measurements, in r²SCAN, electronic permittivities of main-group and closed-shell compounds were typically 4% too high (65 crystals), and static ones under 20 were 4% off (85, mostly measured at room temperature)."}, "notes": ["The indices and the reflectance, at normal incidence, hold well below the gap and above the vibrations, and the polarisability is by Clausius and Mossotti's relation.", "Tensors have x along a and y in the plane of a and b, and a Born tensor is that of the atom at its site's listed position, with a row for each direction of the field.", "The listed frequencies are harmonic, at Γ and transverse, with each degenerate set given once. Stability away from Γ wasn't calculated.", "The static permittivity is for a cell that keeps its shape, so it leaves out any part from a piezoelectric strain.", "The remaining notes are on the crystal's structure and ground state.", "The gap in r²SCAN is typically 20 to 30% too narrow, by our tests."], "structure": {"cell": {"a": 8.551}, "sites": [["Li", "8e", 0.1785, 0.1785, 0.1785], ["Ga", "6c", 0.25, 0.5, 0], ["Si", "6d", 0.25, 0, 0.5], ["O", "24i", 0.0967, 0.3725, 0.6464], ["Br", "2a", 0, 0, 0]], "relaxed_in": "r²SCAN", "starting_structure": "a calculated one from the Materials Project"}, "values": {"static_permittivity": 5.37, "electronic_permittivity": 2.57, "ionic_permittivity": 2.8, "refractive_index": 1.6, "principal_refractive_indices": [1.603, 1.603, 1.603], "birefringence": 0.0, "reflectance_below_the_gap": 0.054, "electronic_polarisability_Å3_per_formula_unit": 25.6, "static_permittivity_tensor": [[5.37, 0, 0], [0, 5.37, 0], [0, 0, 5.37]], "electronic_permittivity_tensor": [[2.57, 0, 0], [0, 2.57, 0], [0, 0, 2.57]], "born_charges_e": [{"site": "Li", "mean": 1.07, "tensor": [[1.07, 0.03, 0.02], [0.02, 1.07, 0.03], [0.03, 0.02, 1.07]]}, {"site": "Ga", "mean": 2.72, "tensor": [[3.02, 0, 0], [0, 2.57, 0.24], [0, -0.24, 2.57]]}, {"site": "Si", "mean": 3.03, "tensor": [[3.32, 0, 0], [0, 2.89, -0.46], [0, 0.46, 2.89]]}, {"site": "O", "mean": -1.71, "tensor": [[-1.48, 0.08, 0.03], [0.25, -1.82, -0.62], [0.06, -0.66, -1.83]]}, {"site": "Br", "mean": -0.99}], "infrared_active_frequencies_cm-1": [79, 103, 148, 173, 234, 258, 292, 328, 357, 377, 419, 470, 595, 652, 662, 909, 925, 940], "permittivity_that_each_adds": [0.29, 0.01, 0.0, 0.0, 0.23, 0.01, 0.56, 0.04, 0.34, 0.34, 0.15, 0.13, 0.08, 0.08, 0.08, 0.28, 0.16, 0.03], "other_optical_frequencies_cm-1": [70, 118, 133, 147, 150, 168, 203, 252, 268, 270, 279, 289, 304, 321, 328, 353, 356, 395, 402, 409, 432, 511, 512, 529, 541, 544, 601, 623, 635, 664, 903, 906, 910, 910, 945, 997, 1022], "highest_polar_longitudinal_frequency_cm-1": 1010}, "ground_state": {"method": "r²SCAN", "program": "dft", "energy_above_hull_meV_per_atom": 0, "magnetic_order": "none"}, "notes_on_the_results": {"notes": ["Of the 2.80 that the ions add to the mean permittivity, 0.56 comes from the vibration at 292 cm⁻¹ (kinetic energy 51% O, 31% Li and 14% Ga), 0.34 from that at 377 cm⁻¹ (39% O, 33% Li and 20% Si) and 0.34 from that at 357 cm⁻¹ (62% Li, 19% O and 14% Ga). The lowest vibration that adds 0.1 or more is at 79 cm⁻¹ (80% Br and 10% Ga), and adds 0.29. The polar vibrations' mean frequency, weighted by what each adds and taken over inverse squares, is 205 cm⁻¹.", "The lowest optical vibration's kinetic energy is 95% Br, and the highest one's 63% O and 37% Si."]}, "run_times": {"this_property": ["r²SCAN DFPT Γ-point phonons, permittivity and Born charges with their ground state (46 atoms, 3×3×3 k-mesh, further k-points of its own for the field's response): 88 s on 16 vCPUs (AMD EPYC)."]}}